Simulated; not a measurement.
{"material": "amorphous SiO₂/largely crystalline HfO₂ with an oxide layer of 75% Al and 25% La", "family": "dipole layers between amorphous silica and largely crystalline hafnia", "design": {"dopant": "Al", "codopant": "La", "share": 25}, "added_cations_1e14_per_cm2": {"Al": 5.44, "La": 1.81}, "method": "Learned potentials made this structure. NEP89 quenched the two films, and PET-MAD relaxed them, and then, with every mass set to 25 u, melted the middle of the stack at 5000 K, held it at 3200 K for 4.5 ps, cooled it to 1400 K in 9 ps and then to 100 K, and relaxed it. r²SCAN at 500 eV (PAW, Γ point, dipole correction) then relaxed it for up to 12 steps, towards 0.12 eV/Å. Atoms tagged 0 stayed where the potentials put them, and those tagged 2 moved as one body. The undoped stacks' and crystalline oxides' values were calculated beforehand in the DFT code, with the same PAW files. A threshold shift is the vacuum step of a blank, which is the same stack with a layer of HfO₂, less this stack's.", "check_against_measurements": "This method missed its check: for six elements, differences between mean shifts were 0.32 V off, where 0.25 was allowed and predicting no change gives 0.44. That supports a large change's direction, and not its size. The other quantities are unchecked. Measured with Al alone, in other stacks: +40 mV for each 10¹⁴/cm² (Suarez-Segovia et al., IEEE Electron Device Letters), and +0.12 V for 0.56 nm of its oxide (Zheng et al., IEEE Transactions on Electron Devices, 2022).", "limits": "There is no silicon channel, gate metal or fixed charge, and the layer was put at the interface by hand. The potentials have no explicit long-range electrostatics. PET-MAD's energies favour large dipoles more than r²SCAN's do, so it probably exaggerates differences between layers. The slab's free faces can set its gap. The melt's height is fixed by an assumed volume for each oxide, which the added thickness mostly repeats.", "note": "This is one small glass. Its step scatters from glass to glass by 0.6 to 1.2 V, depending on the layer, so only the mean of many is a prediction. A state's shares are as the DFT code divides it among the atoms, and another division would give other shares.", "zero_of_the_shifts": "The blank only adds HfO₂ to HfO₂, which should shift nothing, yet its vacuum step lies 0.26 ± 0.05 V from that of the stack with no layer, for an unknown cause. So the zero of these shifts is unsure by about that much, and those from the blank were mostly more negative than the measured ones. This layer's mean shift is negative from the blank and positive from the stack with no layer, so the calculation doesn't show which way it moves a threshold.", "threshold_shift_of_all_cells_V": {"mean": -0.22, "standard_error": 0.081, "cells": 126, "mean_from_the_stack_with_no_layer": 0.052}, "r2SCAN": {"vacuum_step_hafnia_less_silica_eV": -2.329, "slab_gap_eV": 3.447, "highest_filled_state_shares": {"O": 0.94, "Si": 0.02, "Hf": 0.0, "Al": 0.01, "La": 0.02}, "lowest_empty_state_shares": {"O": 0.46, "Si": 0.0, "Hf": 0.54, "Al": 0.0, "La": 0.0}, "threshold_shift_V": 0.654, "largest_force_left_eV_per_angstrom": 0.078, "dopants": {"Al": {"effective_coordination_number": 4.5, "oxygen_bond_angstrom": 1.819, "share_of_its_oxygens_on_Si": 0.43, "share_of_its_oxygens_on_Hf": 0.62}, "La": {"effective_coordination_number": 4.72, "oxygen_bond_angstrom": 2.404, "share_of_its_oxygens_on_Si": 0.4, "share_of_its_oxygens_on_Hf": 0.7}}, "Si_O_Si_bridges": 42, "oxygens_on_one_Si": 12, "O_O_bonds": 0}, "structure_from_the_learned_potentials": {"cell_angstrom": [10.5, 10.5, 29.0], "elements": "O O O Si O O O Si Si Si O O O O Si O O O O O O O O O O Si Si O O O Si Si O Si O O Si O O O Si Si Si O Si O O Si O O O O O O O O Si O Si O O Si Si O Si O Si Si O Si O O O Hf O O Hf O O Hf O O O Hf O O Hf Hf Hf O O Hf Hf O O O Hf Hf O O O O O O O Hf O Hf Hf Hf O O O O O O O Hf O O Hf O O Hf O Hf O O O Hf Hf O Hf O O O O O O O O Hf Hf O Al O Al O O O O Al La O O Al Al O La O O Al O O", "tags": "10011101101011011000001010011010111000100000101001110010001011000011011122122111111212222111221121222212211112121222111122112111111121211222212111111111111111111111", "positions_angstrom": [[8.73, 6.101, 15.87], [8.244, 7.063, 5.241], [1.873, 1.411, 7.06], [3.17, 4.14, 12.236], [4.535, 7.473, 13.457], [2.259, 6.201, 10.229], [1.326, 9.439, 7.329], [7.258, 6.684, 10.952], [9.763, 2.674, 9.683], [7.905, 9.722, 8.536], [10.133, 10.236, 15.057], [9.821, 8.393, 6.519], [4.432, 4.151, 13.28], [2.156, 2.922, 12.583], [4.308, 3.884, 6.45], [1.848, 0.368, 11.943], [5.954, 2.76, 9.891], [9.495, 9.501, 8.866], [7.973, 9.884, 5.326], [5.726, 4.216, 5.726], [7.394, 2.097, 5.593], [3.8, 10.243, 7.554], [10.384, 1.613, 13.213], [7.485, 3.846, 7.643], [7.474, 5.92, 9.505], [7.238, 3.66, 6.03], [0.405, 1.994, 6.81], [0.475, 2.338, 10.701], [7.375, 5.762, 12.242], [1.698, 5.361, 7.796], [5.138, 8.317, 12.232], [2.68, 9.256, 8.177], [3.74, 3.941, 10.711], [2.615, 9.591, 11.32], [8.422, 2.065, 10.359], [7.784, 0.582, 7.656], [1.443, 4.853, 6.266], [3.001, 4.612, 5.755], [6.843, 0.791, 11.867], [8.394, 4.509, 5.251], [8.338, 4.94, 8.501], [3.43, 1.327, 7.45], [1.965, 6.646, 8.735], [0.536, 7.417, 8.792], [5.7, 3.152, 13.539], [4.382, 4.26, 8.053], [9.446, 4.242, 9.468], [0.031, 8.687, 7.922], [7.431, 8.528, 7.498], [2.383, 9.637, 9.727], [4.187, 9.54, 11.686], [6.439, 9.162, 12.823], [0.649, 3.451, 6.173], [0.347, 5.81, 5.462], [7.089, 9.807, 9.863], [4.195, 2.248, 6.362], [9.213, 5.822, 5.778], [9.158, 5.789, 7.404], [6.961, 2.198, 11.048], [9.852, 1.128, 5.929], [8.314, 7.935, 11.274], [1.081, 1.799, 12.112], [8.248, 0.815, 6.102], [3.086, 7.684, 8.117], [8.273, 8.459, 6.083], [10.147, 2.132, 8.205], [1.586, 6.64, 11.636], [4.487, 3.28, 9.41], [3.798, 1.894, 8.922], [9.39, 0.432, 13.788], [2.106, 8.174, 11.964], [5.756, 7.417, 11.01], [9.245, 1.007, 21.483], [5.322, 9.844, 22.184], [2.386, 5.555, 12.608], [4.048, 2.701, 23.381], [5.521, 6.165, 21.871], [1.217, 8.852, 16.591], [9.693, 7.832, 20.909], [2.158, 4.093, 19.546], [8.986, 3.359, 16.815], [3.239, 2.109, 18.981], [3.308, 7.25, 17.799], [2.941, 7.727, 23.128], [0.533, 0.96, 17.382], [1.153, 4.377, 21.688], [5.415, 2.631, 21.841], [7.875, 0.965, 23.019], [0.483, 6.374, 21.671], [1.851, 9.456, 19.498], [8.278, 2.329, 19.111], [7.114, 0.666, 19.408], [2.701, 4.38, 22.991], [3.502, 9.682, 23.576], [8.931, 3.903, 21.154], [7.36, 6.985, 20.846], [0.082, 2.576, 21.948], [3.532, 0.134, 19.291], [6.12, 8.113, 22.673], [6.97, 5.952, 23.368], [3.907, 4.284, 21.346], [6.435, 4.35, 21.464], [8.126, 8.664, 16.926], [8.835, 9.486, 22.982], [1.246, 8.322, 22.218], [9.879, 5.358, 17.226], [0.764, 2.509, 19.998], [8.235, 7.764, 19.086], [7.272, 4.223, 19.57], [8.096, 7.586, 22.543], [8.506, 9.733, 19.734], [9.244, 2.634, 23.501], [0.815, 4.037, 18.01], [1.57, 2.71, 23.553], [1.671, 6.136, 23.432], [1.225, 0.718, 22.013], [0.878, 6.359, 16.289], [6.196, 9.064, 16.827], [9.214, 9.859, 12.522], [5.657, 5.614, 19.703], [10.332, 9.815, 21.42], [3.974, 7.754, 21.47], [0.507, 7.927, 14.048], [7.073, 2.602, 16.436], [6.258, 0.022, 23.759], [4.982, 6.26, 17.964], [8.486, 5.584, 18.767], [6.969, 0.68, 17.418], [1.453, 6.114, 19.794], [1.519, 7.811, 18.352], [10.177, 2.372, 18.271], [6.247, 7.878, 18.535], [8.007, 4.278, 22.866], [5.36, 10.03, 19.934], [6.538, 0.903, 21.454], [3.692, 4.529, 18.26], [7.918, 0.917, 14.336], [6.768, 2.717, 23.349], [9.4, 6.01, 22.879], [3.924, 0.905, 21.505], [4.126, 5.993, 23.39], [9.774, 7.95, 15.714], [2.8, 1.101, 23.152], [5.753, 2.543, 19.672], [1.108, 0.039, 16.03], [5.542, 7.188, 16.191], [4.656, 3.007, 18.212], [5.186, 1.665, 13.874], [0.021, 6.663, 11.809], [6.703, 3.219, 12.278], [5.533, 10.1, 15.189], [4.244, 0.68, 15.903], [6.852, 6.26, 14.331], [4.277, 10.167, 17.497], [6.317, 4.045, 17.666], [6.325, 0.307, 13.66], [7.658, 9.642, 11.499], [4.928, 2.184, 16.641], [2.533, 7.509, 14.84], [10.016, 7.399, 18.091], [8.516, 7.863, 14.112], [9.607, 7.92, 12.696], [2.637, 0.404, 15.332], [6.571, 3.711, 14.819]]}, "structure_after_r2SCAN": {"cell_angstrom": [10.5, 10.5, 29.0], "elements": "O O O Si O O O Si Si Si O O O O Si O O O O O O O O O O Si Si O O O Si Si O Si O O Si O O O Si Si Si O Si O O Si O O O O O O O O Si O Si O O Si Si O Si O Si Si O Si O O O Hf O O Hf O O Hf O O O Hf O O Hf Hf Hf O O Hf Hf O O O Hf Hf O O O O O O O Hf O Hf Hf Hf O O O O O O O Hf O O Hf O O Hf O Hf O O O Hf Hf O Hf O O O O O O O O Hf Hf O Al O Al O O O O Al La O O Al Al O La O O Al O O", "tags": "10011101101011011000001010011010111000100000101001110010001011000011011122122111111212222111221121222212211112121222111122112111111121211222212111111111111111111111", "positions_angstrom": [[9.01, 5.828, 15.616], [8.244, 7.063, 5.241], [1.873, 1.411, 7.06], [3.184, 4.08, 12.229], [4.626, 7.349, 13.351], [2.303, 6.167, 10.208], [1.326, 9.439, 7.329], [7.278, 6.67, 10.867], [9.766, 2.67, 9.674], [7.905, 9.722, 8.536], [10.219, 10.098, 14.971], [9.821, 8.393, 6.519], [4.406, 4.033, 13.324], [2.151, 2.88, 12.567], [4.308, 3.884, 6.45], [1.863, 0.323, 11.94], [5.971, 2.708, 9.85], [9.495, 9.501, 8.866], [7.973, 9.884, 5.326], [5.726, 4.216, 5.726], [7.394, 2.097, 5.593], [3.8, 10.243, 7.554], [10.401, 1.561, 13.193], [7.485, 3.846, 7.643], [7.445, 5.932, 9.426], [7.238, 3.66, 6.03], [0.405, 1.994, 6.81], [0.482, 2.304, 10.685], [7.413, 5.696, 12.113], [1.698, 5.361, 7.796], [5.193, 8.252, 12.16], [2.68, 9.256, 8.177], [3.781, 3.906, 10.721], [2.64, 9.553, 11.312], [8.435, 2.038, 10.344], [7.784, 0.582, 7.656], [1.443, 4.853, 6.266], [3.001, 4.612, 5.755], [6.927, 0.749, 11.864], [8.394, 4.509, 5.251], [8.338, 4.94, 8.501], [3.43, 1.327, 7.45], [1.965, 6.646, 8.735], [0.536, 7.417, 8.792], [5.676, 3.021, 13.513], [4.382, 4.26, 8.053], [9.428, 4.24, 9.49], [0.031, 8.687, 7.922], [7.431, 8.528, 7.498], [2.393, 9.631, 9.73], [4.212, 9.484, 11.69], [6.5, 9.085, 12.732], [0.649, 3.451, 6.173], [0.347, 5.81, 5.462], [7.07, 9.795, 9.85], [4.195, 2.248, 6.362], [9.213, 5.822, 5.778], [9.158, 5.789, 7.404], [6.97, 2.149, 11.011], [9.852, 1.128, 5.929], [8.355, 7.894, 11.202], [1.091, 1.751, 12.082], [8.248, 0.815, 6.102], [3.086, 7.684, 8.117], [8.273, 8.459, 6.083], [10.147, 2.132, 8.205], [1.614, 6.595, 11.603], [4.507, 3.267, 9.394], [3.798, 1.894, 8.922], [9.451, 0.35, 13.757], [2.127, 8.128, 11.932], [5.782, 7.386, 10.912], [9.464, 0.681, 21.292], [5.54, 9.518, 21.993], [2.413, 5.509, 12.589], [4.266, 2.375, 23.19], [5.739, 5.838, 21.68], [1.317, 8.636, 16.467], [9.904, 7.518, 20.719], [2.339, 3.78, 19.348], [9.141, 3.064, 16.631], [3.43, 1.848, 18.825], [3.485, 7.046, 17.73], [3.16, 7.401, 22.936], [0.736, 0.706, 17.259], [1.372, 4.051, 21.497], [5.633, 2.305, 21.65], [8.094, 0.638, 22.828], [0.702, 6.047, 21.48], [1.96, 9.186, 19.37], [8.465, 2.022, 18.955], [7.293, 0.373, 19.218], [2.92, 4.054, 22.799], [3.72, 9.356, 23.385], [9.163, 3.589, 20.97], [7.574, 6.64, 20.662], [0.301, 2.249, 21.757], [3.668, -0.134, 19.129], [6.339, 7.787, 22.482], [7.188, 5.626, 23.177], [4.126, 3.958, 21.154], [6.654, 4.024, 21.273], [8.211, 8.374, 16.803], [9.054, 9.159, 22.79], [1.465, 7.996, 22.027], [10.09, 5.093, 17.031], [0.957, 2.206, 19.806], [8.372, 7.463, 18.897], [7.46, 3.931, 19.368], [8.315, 7.26, 22.351], [8.647, 9.41, 19.549], [9.462, 2.308, 23.31], [0.989, 3.744, 17.821], [1.789, 2.384, 23.362], [1.89, 5.81, 23.241], [1.444, 0.392, 21.822], [1.15, 6.123, 16.249], [6.275, 8.817, 16.7], [9.246, 9.792, 12.494], [5.845, 5.311, 19.529], [10.551, 9.488, 21.228], [4.193, 7.428, 21.278], [0.568, 7.744, 13.962], [7.252, 2.277, 16.216], [6.477, -0.305, 23.568], [5.123, 5.997, 17.821], [8.658, 5.289, 18.539], [7.118, 0.374, 17.242], [1.611, 5.811, 19.597], [1.657, 7.531, 18.191], [10.338, 2.106, 18.102], [6.372, 7.599, 18.393], [8.226, 3.952, 22.675], [5.523, 9.759, 19.709], [6.757, 0.577, 21.263], [3.869, 4.258, 18.082], [7.976, 0.855, 14.354], [6.987, 2.391, 23.158], [9.618, 5.684, 22.687], [4.143, 0.579, 21.314], [4.345, 5.666, 23.199], [9.88, 7.749, 15.618], [3.019, 0.774, 22.961], [5.94, 2.232, 19.502], [1.244, -0.195, 15.881], [5.631, 6.938, 16.036], [4.863, 2.746, 18.051], [5.203, 1.512, 13.821], [0.043, 6.588, 11.712], [6.639, 3.162, 12.232], [5.649, 9.894, 15.066], [4.35, 0.462, 15.75], [7.006, 6.036, 14.237], [4.362, 9.91, 17.325], [6.503, 3.719, 17.518], [6.386, 0.194, 13.586], [7.713, 9.594, 11.442], [5.092, 1.907, 16.499], [2.666, 7.302, 14.729], [10.148, 7.127, 17.889], [8.559, 7.755, 14.047], [9.643, 7.828, 12.628], [2.758, 0.146, 15.156], [6.613, 3.54, 14.754]]}, "run_times": ["melt and quench of 2 cells with the learned potential PET-MAD, 64 runs (164 atoms): 3,128 to 5,920 s each on 4 vCPUs (AMD EPYC).", "r²SCAN relaxation, 128 runs (164 atoms): 128 to 1,549 s each on 16 vCPUs (AMD EPYC, Intel Xeon).", "HSE06 single point, 4 runs (164 atoms): 584 to 747 s each on 16 vCPUs (Intel Xeon)."]}